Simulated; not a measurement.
{"material": "CaGe on 6H-SiC(000-1)", "family": "contacts to silicon carbide", "design": {"semiconductor": "6H-SiC", "face": "(000-1)", "contact": "CaGe"}, "name": "CaGe on 6H-SiC(000-1)", "semiconductor": "6H-SiC", "semiconductor_face": "(000-1)", "contact": "CaGe", "contact_structure": "CrB type", "contact_space_group": "Cmcm", "spin": "none, so any magnetic order is left out", "terminating_element": null, "segregated_element": null, "method": "Periodic cells of alternating semiconductor and contact, each with two interfaces and its own orientation of the contact, which takes the strain. The learned potential PET-MAD chose each cell's endings and arrangement. Our DFT code then relaxed all but the semiconductor's middle in r²SCAN (PAW, 480 eV). A barrier joins r²SCAN's Fermi level to the bulk's HSE06 band edges through the electrostatic potential in that middle, with spin–orbit coupling in the valence edge. It is the named face's, and the interface energy is the mean of that face's and the opposite one's. The interface energy is against the bulk semiconductor and the strained contact, whose strain energy is the learned potential's, at the chemical potentials given, which are in the middle of any range that is left free, and against the pure element for any added atoms. That with no reservoir has each cell at the potentials that favour it least, of those that the two crystals allow. A relaxation has settled once its forces are under 0.12 eV/Å and the next step promises under 0.03 eV, or once they are under 0.35 eV/Å and two steps have gained under 0.03 eV.", "check_against_measurements": {"summary": "This method failed its comparison with measurements on such contacts. Against 8 published barriers of cleanly laid or reacted contacts on bare 6H-SiC, it was 0.39 eV off (root mean square), and 0.18 eV too high on average. Seven more, on oxygen-covered 3C-SiC, were 0.71 eV too low. Over all 15, the difference between two contacts was 0.51 eV off, which is worse than the 0.41 eV of predicting none, and had the right sign in only 12 of 23 pairs that differ by 0.2 eV or more. Most compounds, and interface energies, are unchecked. The calculated gaps are 0.11 to 0.14 eV under the measured ones in Hara's thesis (Kyoto University). So these values are this method's, and aren't known to be a real contact's.", "properties": {}}, "notes": ["on this polar face the barrier is rough, as the potential's slope in the semiconductor's middle is followed in a straight line to the face", "every interface is clean and at 0 K; the search lets the outer 3 to 4 Å of each crystal mix, which for a reactive metal can take up most or all of the contact, as that may be only 11 Å thick", "the search is short and can miss the lowest arrangement, and the barriers have no image lowering or band bending", "the k-mesh is shifted to leave out the zone's centre, so states at a band's very edge aren't sampled; a negative barrier means that the Fermi level lies in the band, and its size is rough", "VASP supplied the band edges' small steps from the k-mesh to the true extrema, and the spin–orbit shift", "the search could add or remove outer atoms, so the element that meets the contact needn't be the one that usually ends this face"], "caution": "Some of these results are doubtful; see the notes after them.", "electron_barrier_eV": 2.18, "hole_barrier_eV": 0.73, "hse06_band_gap_eV": 2.91, "interface_energy_J_per_m2": 1.82, "interface_energy_with_no_reservoir_J_per_m2": 2.21, "values_are": "means over the cells", "cells_without_a_result": 0, "barrier_standard_error_eV": 0.26, "barrier_standard_error_is": "from these cells' scatter", "chemical_potentials_against_the_elements_eV": {"Si": -0.36, "C": -0.36, "Ca": -0.76, "Ge": -0.76}, "cells": [{"contact_face": "(010)", "contact_strains_percent": [1.2, -0.2], "area_angstrom2": 73.8, "formula": "C72Ca23Ge18Si78", "electron_barrier_eV": 2.45, "hole_barrier_eV": 0.46, "interface_energy_J_per_m2": 1.77, "rough_electron_barrier_at_the_opposite_face_eV": 0.52, "k_mesh": [4, 4, 1], "largest_force_eV_per_angstrom": 0.115, "relaxation_settled": true, "thickest_mixed_layer_angstrom": 0.5, "contact_atoms": 41, "contact_atoms_over_3.6_angstrom_from_the_semiconductors": 26, "structure_from_the_learned_potential": {"lattice_angstrom": [[9.23, 0.0, 0.0], [4.615, 7.993, 0.0], [-1.803, -3.716, 36.5]], "species": ["Ca", "Ca", "Ca", "Ca", "Ca", "Ca", "Ca", "Ca", "Si", "Ge", "Ge", "Si", "Si", "Si", "Si", "Si", "Si", "Si", "Si", "Si", "Si", "C", "C", "C", "C", "C", "C", "C", "C", "C", "Si", "Si", "Si", "Si", "Si", "Si", "Si", "Si", "Si", "C", "C", "C", "C", "C", "C", "C", "C", "C", "Si", "Si", "Si", "Si", "Si", "Si", "Si", "Si", "Si", "C", "C", "C", "C", "C", "C", "C", "C", "C", "Si", "Si", "Si", "Si", "Si", "Si", "Si", "Si", "Si", "C", "C", "C", "C", "C", "C", "C", "C", "C", "Si", "Si", "Si", "Si", "Si", "Si", "Si", "Si", "Si", "C", "C", "C", "C", "C", "C", "C", "C", "C", "Si", "Si", "Si", "Si", "Si", "Si", "Si", "Si", "Si", "C", "C", "C", "C", "C", "C", "C", "C", "C", "Si", "Si", "Si", "Si", "Si", "Si", "Si", "Si", "Si", "C", "C", "C", "C", "C", "C", "C", "C", "C", "Si", "Si", "Si", "Si", "Si", "Si", "Si", "Si", "Si", "C", "C", "C", "C", "C", "C", "C", "C", "C", "Si", "Si", "Si", "Si", "Ca", "Ca", "Ca", "Ca", "Ca", "Ca", "Ca", "Ge", "Ge", "Ge", "Ge", "Ge", "Ge", "Ge", "Ge", "Ca", "Ca", "Ca", "Ca", "Ca", "Ca", "Ca", "Ca", "Ge", "Ge", "Ge", "Ge", "Ge", "Ge", "Ge", "Ge"], "cartesian_positions_angstrom": [[0.774, 0.453, -15.666], [11.109, 6.42, -15.67], [7.648, 4.424, -15.686], [4.278, 2.477, -15.586], [10.41, 3.403, -13.184], [8.146, 7.319, -13.178], [7.316, 1.171, -13.146], [4.672, 5.759, -13.141], [7.374, 4.255, -12.825], [5.106, 2.948, -12.506], [10.901, 6.301, -12.447], [0.887, 0.517, -12.544], [7.673, 4.433, -10.499], [4.648, 4.327, -10.386], [6.07, 1.864, -10.383], [6.128, 7.195, -10.442], [9.294, 1.714, -10.446], [12.235, 7.065, -10.412], [3.038, 1.756, -10.411], [10.796, 4.53, -10.318], [9.319, 7.087, -10.318], [4.607, 6.188, -9.915], [7.662, 0.899, -9.916], [9.249, 3.546, -9.886], [7.694, 6.241, -9.884], [4.603, 0.888, -9.768], [3.069, 3.546, -9.768], [6.192, 3.577, -9.683], [1.543, 0.894, -9.659], [10.783, 6.228, -9.586], [7.679, 0.894, -7.913], [4.612, 6.206, -7.913], [9.24, 3.548, -7.91], [7.69, 6.23, -7.909], [3.074, 3.547, -7.855], [4.608, 0.891, -7.854], [6.168, 3.562, -7.833], [1.54, 0.891, -7.816], [10.772, 6.22, -7.758], [13.824, 7.983, -7.29], [7.712, 2.658, -7.275], [6.156, 5.351, -7.275], [4.616, 2.666, -7.253], [9.208, 5.318, -7.264], [6.156, 0.022, -7.24], [3.096, 5.321, -7.24], [7.697, 7.987, -7.246], [10.764, 2.674, -7.246], [-0.009, -0.005, -5.362], [1.536, 2.672, -5.344], [3.089, 5.325, -5.339], [3.081, -0.005, -5.344], [4.616, 2.665, -5.346], [6.156, 5.34, -5.358], [6.157, 0.014, -5.339], [7.702, 2.661, -5.358], [9.218, 5.322, -5.35], [7.696, 0.89, -4.724], [9.228, 3.552, -4.722], [10.767, 6.217, -4.735], [1.534, 0.886, -4.736], [3.078, 3.551, -4.72], [4.619, 6.219, -4.724], [4.614, 0.89, -4.72], [6.159, 3.556, -4.738], [7.691, 6.216, -4.722], [7.692, 0.888, -2.831], [9.23, 3.553, -2.831], [10.768, 6.217, -2.831], [1.538, 0.888, -2.831], [3.077, 3.553, -2.831], [4.615, 6.217, -2.831], [4.615, 0.888, -2.831], [6.153, 3.553, -2.831], [7.692, 6.217, -2.831], [6.153, 1.776, -2.204], [7.692, 4.441, -2.204], [9.23, 7.105, -2.204], [9.23, 1.776, -2.204], [10.768, 4.441, -2.204], [12.307, 7.105, -2.204], [3.077, 1.776, -2.204], [4.615, 4.441, -2.204], [6.153, 7.105, -2.204], [6.153, 1.776, -0.317], [7.692, 4.441, -0.317], [9.23, 7.105, -0.317], [9.23, 1.776, -0.317], [10.768, 4.441, -0.317], [12.307, 7.105, -0.317], [3.077, 1.776, -0.317], [4.615, 4.441, -0.317], [6.153, 7.105, -0.317], [0.0, 0.0, 0.307], [1.538, 2.664, 0.307], [3.077, 5.329, 0.307], [3.077, 0.0, 0.307], [4.615, 2.664, 0.307], [6.153, 5.329, 0.307], [6.153, 0.0, 0.307], [7.692, 2.664, 0.307], [9.23, 5.329, 0.307], [0.0, 0.0, 2.2], [1.538, 2.664, 2.2], [3.077, 5.329, 2.2], [3.077, 0.0, 2.2], [4.615, 2.664, 2.2], [6.153, 5.329, 2.2], [6.153, 0.0, 2.2], [7.692, 2.664, 2.2], [9.23, 5.329, 2.2], [6.153, 1.776, 2.831], [7.692, 4.441, 2.831], [9.23, 7.105, 2.831], [9.23, 1.776, 2.831], [10.768, 4.441, 2.831], [12.307, 7.105, 2.831], [3.077, 1.776, 2.831], [4.615, 4.441, 2.831], [6.153, 7.105, 2.831], [6.147, 1.784, 4.736], [7.681, 4.433, 4.726], [9.236, 7.103, 4.738], [9.235, 1.761, 4.72], [10.776, 4.446, 4.724], [12.297, 7.1, 4.741], [3.08, 1.772, 4.721], [4.617, 4.452, 4.743], [6.155, 7.1, 4.736], [7.696, 0.893, 5.335], [9.231, 3.543, 5.308], [10.759, 6.205, 5.359], [1.543, 0.88, 5.346], [3.08, 3.544, 5.33], [4.618, 6.236, 5.372], [4.609, 0.893, 5.328], [6.147, 3.56, 5.37], [7.694, 6.2, 5.351], [9.235, 3.526, 7.178], [3.102, 3.556, 7.239], [7.645, 0.876, 7.243], [7.677, 6.196, 7.262], [1.594, 0.86, 7.26], [4.599, 0.88, 7.256], [6.109, 3.586, 7.319], [4.603, 6.22, 7.318], [10.806, 6.224, 7.32], [6.146, -0.001, 7.81], [1.542, 2.649, 7.805], [3.082, 5.316, 7.84], [7.687, 2.678, 7.825], [7.715, 7.962, 7.874], [9.242, 5.267, 7.878], [9.228, 0.065, 7.908], [4.61, 2.653, 7.927], [6.131, 5.348, 7.959], [10.586, 2.642, 9.682], [7.969, 2.798, 9.691], [9.349, 4.829, 9.733], [9.124, 0.598, 9.749], [4.127, 4.438, 9.763], [6.914, 6.825, 9.902], [5.644, 0.954, 9.904], [2.825, 1.793, 12.455], [6.638, 3.686, 12.48], [9.951, 5.653, 12.496], [13.347, 7.777, 12.542], [3.648, 4.725, 13.1], [5.815, 0.718, 13.126], [7.038, 6.736, 13.158], [9.341, 2.725, 13.32], [8.762, 7.724, 14.792], [7.566, 1.712, 14.857], [11.124, 3.74, 14.844], [5.312, 5.723, 14.785], [4.728, 2.732, 15.418], [8.19, 4.74, 15.459], [11.649, 6.718, 15.451], [1.27, 0.723, 15.46], [8.759, 7.72, 17.917], [7.594, 1.718, 17.929], [11.08, 3.724, 17.932], [5.312, 5.723, 17.926], [4.72, 2.732, 18.571], [8.186, 4.719, 18.564], [11.653, 6.709, 18.573], [1.26, 0.722, 18.564], [2.975, 1.728, 20.215], [6.462, 3.738, 20.23], [9.91, 5.702, 20.214], [13.394, 7.717, 20.227]]}, "structure_relaxed_in_r2scan": {"lattice_angstrom": [[9.23, 0.0, 0.0], [4.615, 7.993, 0.0], [-1.772, -3.687, 36.483]], "species": ["Ca", "Ca", "Ca", "Ca", "Ca", "Ca", "Ca", "Ca", "Si", "Ge", "Ge", "Si", "Si", "Si", "Si", "Si", "Si", "Si", "Si", "Si", "Si", "C", "C", "C", "C", "C", "C", "C", "C", "C", "Si", "Si", "Si", "Si", "Si", "Si", "Si", "Si", "Si", "C", "C", "C", "C", "C", "C", "C", "C", "C", "Si", "Si", "Si", "Si", "Si", "Si", "Si", "Si", "Si", "C", "C", "C", "C", "C", "C", "C", "C", "C", "Si", "Si", "Si", "Si", "Si", "Si", "Si", "Si", "Si", "C", "C", "C", "C", "C", "C", "C", "C", "C", "Si", "Si", "Si", "Si", "Si", "Si", "Si", "Si", "Si", "C", "C", "C", "C", "C", "C", "C", "C", "C", "Si", "Si", "Si", "Si", "Si", "Si", "Si", "Si", "Si", "C", "C", "C", "C", "C", "C", "C", "C", "C", "Si", "Si", "Si", "Si", "Si", "Si", "Si", "Si", "Si", "C", "C", "C", "C", "C", "C", "C", "C", "C", "Si", "Si", "Si", "Si", "Si", "Si", "Si", "Si", "Si", "C", "C", "C", "C", "C", "C", "C", "C", "C", "Si", "Si", "Si", "Si", "Ca", "Ca", "Ca", "Ca", "Ca", "Ca", "Ca", "Ge", "Ge", "Ge", "Ge", "Ge", "Ge", "Ge", "Ge", "Ca", "Ca", "Ca", "Ca", "Ca", "Ca", "Ca", "Ca", "Ge", "Ge", "Ge", "Ge", "Ge", "Ge", "Ge", "Ge"], "cartesian_positions_angstrom": [[0.735, 0.427, -15.66], [11.064, 6.39, -15.63], [7.643, 4.415, -15.662], [4.249, 2.456, -15.574], [10.468, 3.361, -13.157], [8.145, 7.387, -13.158], [7.194, 1.277, -13.164], [4.701, 5.592, -13.166], [7.527, 4.347, -12.86], [4.492, 2.596, -12.428], [10.861, 6.272, -12.39], [0.76, 0.44, -12.572], [7.664, 4.426, -10.534], [4.622, 4.336, -10.392], [6.066, 1.837, -10.392], [6.129, 7.193, -10.474], [9.293, 1.712, -10.474], [12.242, 7.069, -10.438], [3.129, 1.807, -10.413], [10.8, 4.54, -10.313], [9.33, 7.084, -10.314], [4.612, 6.198, -9.9], [7.673, 0.896, -9.9], [9.246, 3.545, -9.894], [7.692, 6.235, -9.894], [4.625, 0.87, -9.712], [3.065, 3.571, -9.712], [6.178, 3.568, -9.72], [1.58, 0.913, -9.723], [10.797, 6.235, -9.566], [7.683, 0.892, -7.921], [4.614, 6.208, -7.921], [9.24, 3.546, -7.921], [7.69, 6.231, -7.922], [3.074, 3.561, -7.836], [4.62, 0.883, -7.836], [6.166, 3.561, -7.864], [1.558, 0.9, -7.858], [10.782, 6.226, -7.754], [13.841, 7.992, -7.302], [7.706, 2.66, -7.281], [6.156, 5.345, -7.281], [4.622, 2.669, -7.243], [9.213, 5.32, -7.268], [6.167, 0.021, -7.219], [3.101, 5.332, -7.219], [7.696, 7.986, -7.244], [10.763, 2.673, -7.244], [-0.004, -0.002, -5.37], [1.536, 2.669, -5.348], [3.092, 5.33, -5.333], [3.08, -0.004, -5.348], [4.617, 2.666, -5.344], [6.156, 5.339, -5.364], [6.162, 0.013, -5.333], [7.702, 2.662, -5.363], [9.218, 5.323, -5.355], [7.7, 0.892, -4.727], [9.23, 3.553, -4.727], [10.767, 6.216, -4.734], [1.536, 0.887, -4.738], [3.078, 3.553, -4.722], [4.623, 6.224, -4.727], [4.616, 0.89, -4.722], [6.16, 3.557, -4.74], [7.691, 6.217, -4.727], [7.692, 0.888, -2.831], [9.23, 3.553, -2.831], [10.768, 6.217, -2.831], [1.538, 0.888, -2.831], [3.077, 3.553, -2.831], [4.615, 6.217, -2.831], [4.615, 0.888, -2.831], [6.153, 3.553, -2.831], [7.692, 6.217, -2.831], [6.153, 1.776, -2.204], [7.692, 4.441, -2.204], [9.23, 7.105, -2.204], [9.23, 1.776, -2.204], [10.768, 4.441, -2.204], [12.307, 7.105, -2.204], [3.077, 1.776, -2.204], [4.615, 4.441, -2.204], [6.153, 7.105, -2.204], [6.153, 1.776, -0.317], [7.692, 4.441, -0.317], [9.23, 7.105, -0.317], [9.23, 1.776, -0.317], [10.768, 4.441, -0.317], [12.307, 7.105, -0.317], [3.077, 1.776, -0.317], [4.615, 4.441, -0.317], [6.153, 7.105, -0.317], [0.0, 0.0, 0.307], [1.538, 2.664, 0.307], [3.077, 5.329, 0.307], [3.077, 0.0, 0.307], [4.615, 2.664, 0.307], [6.153, 5.329, 0.307], [6.153, 0.0, 0.307], [7.692, 2.664, 0.307], [9.23, 5.329, 0.307], [0.0, 0.0, 2.2], [1.538, 2.664, 2.2], [3.077, 5.329, 2.2], [3.077, 0.0, 2.2], [4.615, 2.664, 2.2], [6.153, 5.329, 2.2], [6.153, 0.0, 2.2], [7.692, 2.664, 2.2], [9.23, 5.329, 2.2], [6.153, 1.776, 2.831], [7.692, 4.441, 2.831], [9.23, 7.105, 2.831], [9.23, 1.776, 2.831], [10.768, 4.441, 2.831], [12.307, 7.105, 2.831], [3.077, 1.776, 2.831], [4.615, 4.441, 2.831], [6.153, 7.105, 2.831], [6.15, 1.786, 4.733], [7.682, 4.436, 4.724], [9.236, 7.102, 4.735], [9.235, 1.763, 4.716], [10.775, 4.451, 4.722], [12.299, 7.103, 4.737], [3.079, 1.775, 4.719], [4.617, 4.449, 4.742], [6.154, 7.1, 4.733], [7.697, 0.894, 5.332], [9.232, 3.546, 5.299], [10.76, 6.211, 5.361], [1.544, 0.88, 5.341], [3.077, 3.546, 5.336], [4.616, 6.234, 5.37], [4.611, 0.894, 5.326], [6.149, 3.561, 5.374], [7.694, 6.202, 5.354], [9.234, 3.531, 7.152], [3.09, 3.547, 7.235], [7.648, 0.881, 7.223], [7.682, 6.201, 7.254], [1.593, 0.863, 7.242], [4.594, 0.879, 7.227], [6.119, 3.585, 7.311], [4.601, 6.224, 7.301], [10.799, 6.232, 7.302], [6.15, 0.004, 7.81], [1.531, 2.647, 7.798], [3.071, 5.316, 7.834], [7.694, 2.678, 7.817], [7.72, 7.97, 7.881], [9.24, 5.268, 7.872], [9.231, 0.057, 7.9], [4.608, 2.649, 7.932], [6.129, 5.351, 7.958], [10.544, 2.631, 9.659], [7.994, 2.782, 9.674], [9.4, 4.85, 9.701], [9.078, 0.57, 9.718], [4.206, 4.466, 9.692], [6.882, 6.825, 9.865], [5.529, 0.962, 9.845], [2.8, 1.816, 12.425], [6.64, 3.687, 12.452], [9.935, 5.669, 12.492], [13.35, 7.786, 12.535], [3.634, 4.746, 13.094], [5.808, 0.727, 13.108], [7.032, 6.74, 13.141], [9.332, 2.735, 13.312], [8.758, 7.735, 14.768], [7.545, 1.717, 14.837], [11.125, 3.75, 14.826], [5.305, 5.73, 14.766], [4.718, 2.738, 15.412], [8.185, 4.749, 15.446], [11.643, 6.723, 15.435], [1.267, 0.726, 15.447], [8.768, 7.733, 17.904], [7.59, 1.725, 17.912], [11.073, 3.729, 17.905], [5.308, 5.731, 17.908], [4.719, 2.744, 18.547], [8.184, 4.726, 18.548], [11.656, 6.716, 18.548], [1.256, 0.73, 18.55], [2.977, 1.733, 20.167], [6.46, 3.75, 20.199], [9.909, 5.714, 20.168], [13.396, 7.722, 20.2]]}}, {"contact_face": "(111)", "contact_strains_percent": [1.9, -5.2], "area_angstrom2": 65.6, "formula": "C72Ca20Ge19Si73", "electron_barrier_eV": 1.92, "hole_barrier_eV": 0.99, "interface_energy_J_per_m2": 1.87, "rough_electron_barrier_at_the_opposite_face_eV": 1.09, "k_mesh": [4, 4, 1], "largest_force_eV_per_angstrom": 0.081, "relaxation_settled": true, "thickest_mixed_layer_angstrom": 0.0, "contact_atoms": 39, "contact_atoms_over_3.6_angstrom_from_the_semiconductors": 25, "structure_from_the_learned_potential": {"lattice_angstrom": [[-3.077, 5.329, 0.0], [-7.692, -7.993, 0.0], [-3.776, 0.173, 37.955]], "species": ["Ge", "Ca", "Ca", "Ge", "Ge", "Ca", "Ca", "Ca", "Ca", "Ge", "Ge", "Ge", "Si", "Si", "Si", "Si", "Si", "Si", "Si", "Si", "C", "C", "C", "C", "C", "C", "C", "C", "Si", "Si", "Si", "Si", "Si", "Si", "Si", "Si", "C", "C", "C", "C", "C", "C", "C", "C", "Si", "Si", "Si", "Si", "Si", "Si", "Si", "Si", "C", "C", "C", "C", "C", "C", "C", "C", "Si", "Si", "Si", "Si", "Si", "Si", "Si", "Si", "C", "C", "C", "C", "C", "C", "C", "C", "Si", "Si", "Si", "Si", "Si", "Si", "Si", "Si", "C", "C", "C", "C", "C", "C", "C", "C", "Si", "Si", "Si", "Si", "Si", "Si", "Si", "Si", "C", "C", "C", "C", "C", "C", "C", "C", "Si", "Si", "Si", "Si", "Si", "Si", "Si", "Si", "C", "C", "C", "C", "C", "C", "C", "C", "Si", "Si", "Si", "Si", "Si", "Si", "Si", "Si", "C", "C", "C", "C", "C", "C", "C", "C", "Si", "Si", "Si", "Si", "Si", "Si", "Si", "Si", "C", "C", "C", "C", "C", "C", "C", "C", "Si", "Ca", "Ge", "Ca", "Ca", "Ca", "Ge", "Ge", "Ge", "Ge", "Ca", "Ca", "Ca", "Ca", "Ge", "Ge", "Ge", "Ge", "Ca", "Ca", "Ca", "Ca", "Ge", "Ge", "Ge", "Ge", "Ca", "Ca"], "cartesian_positions_angstrom": [[-9.666, -3.012, -15.818], [-3.724, -1.457, -15.831], [-7.561, -5.433, -15.798], [-5.779, 0.956, -15.757], [-6.058, -0.865, -13.969], [-1.138, -0.038, -13.494], [-4.937, -3.962, -13.341], [-8.415, -2.368, -13.1], [-4.692, 1.69, -12.965], [-7.421, -5.514, -12.748], [-3.841, -1.198, -12.769], [-2.184, 3.124, -12.508], [-7.683, -0.882, -10.468], [-6.215, -3.563, -10.417], [-7.66, -6.197, -10.404], [-4.559, -0.905, -10.453], [-1.544, -0.927, -10.397], [-6.196, 1.814, -10.415], [-3.0, 1.843, -10.354], [-9.282, -3.637, -10.302], [-4.598, 0.908, -9.872], [-4.651, -4.441, -9.811], [-9.214, -1.808, -9.815], [-6.137, -1.76, -9.834], [-1.504, 0.885, -9.788], [-7.707, -4.447, -9.702], [-3.075, -1.776, -9.71], [-3.114, 3.559, -9.633], [-6.15, -1.772, -7.911], [-4.609, 0.902, -7.912], [-4.626, -4.437, -7.896], [-9.224, -1.786, -7.884], [-1.528, 0.887, -7.872], [-7.695, -4.444, -7.832], [-3.079, -1.775, -7.85], [-3.088, 3.553, -7.788], [-6.149, 0.007, -7.299], [-6.148, -5.339, -7.262], [-7.683, -2.656, -7.26], [-3.076, 0.011, -7.264], [-4.626, -2.666, -7.264], [-7.686, -7.982, -7.232], [-1.538, 2.657, -7.225], [-4.628, 2.655, -7.229], [-7.687, -2.658, -5.354], [-6.15, 0.002, -5.372], [-4.621, 2.657, -5.339], [-6.146, -5.332, -5.354], [-4.62, -2.665, -5.359], [-3.078, 0.005, -5.355], [-9.227, -5.332, -5.335], [0.004, 0.007, -5.338], [-9.225, -1.775, -4.719], [-4.61, -4.441, -4.73], [-3.081, -1.774, -4.726], [-7.685, -4.439, -4.725], [-6.152, -1.771, -4.728], [-4.617, 0.884, -4.721], [-3.078, 3.553, -4.719], [-1.539, 0.886, -4.715], [-9.23, -1.776, -2.831], [-4.615, -4.441, -2.831], [-3.077, -1.776, -2.831], [-7.692, -4.441, -2.831], [-6.153, -1.776, -2.831], [-4.615, 0.888, -2.831], [-3.077, 3.553, -2.831], [-1.538, 0.888, -2.831], [-7.692, -6.217, -2.204], [-6.153, -3.553, -2.204], [-4.615, -0.888, -2.204], [-9.23, -3.553, -2.204], [-7.692, -0.888, -2.204], [-6.153, 1.776, -2.204], [-1.538, -0.888, -2.204], [-3.077, 1.776, -2.204], [-7.692, -6.217, -0.317], [-6.153, -3.553, -0.317], [-4.615, -0.888, -0.317], [-9.23, -3.553, -0.317], [-7.692, -0.888, -0.317], [-6.153, 1.776, -0.317], [-1.538, -0.888, -0.317], [-3.077, 1.776, -0.317], [-7.692, -2.664, 0.307], [-6.153, 0.0, 0.307], [-4.615, 2.664, 0.307], [-6.153, -5.329, 0.307], [-4.615, -2.664, 0.307], [-3.077, 0.0, 0.307], [-9.23, -5.329, 0.307], [0.0, 0.0, 0.307], [-7.692, -2.664, 2.2], [-6.153, 0.0, 2.2], [-4.615, 2.664, 2.2], [-6.153, -5.329, 2.2], [-4.615, -2.664, 2.2], [-3.077, 0.0, 2.2], [-9.23, -5.329, 2.2], [0.0, 0.0, 2.2], [-7.692, -6.217, 2.831], [-6.153, -3.553, 2.831], [-4.615, -0.888, 2.831], [-9.23, -3.553, 2.831], [-7.692, -0.888, 2.831], [-6.153, 1.776, 2.831], [-1.538, -0.888, 2.831], [-3.077, 1.776, 2.831], [-7.692, -6.22, 4.714], [-6.144, -3.55, 4.728], [-4.612, -0.887, 4.73], [-9.227, -3.554, 4.72], [-7.686, -0.888, 4.729], [-6.156, 1.772, 4.737], [-1.547, -0.898, 4.713], [-3.087, 1.772, 4.717], [-9.231, -1.773, 5.348], [-4.621, -4.449, 5.371], [-3.078, -1.781, 5.357], [-7.682, -4.445, 5.342], [-6.147, -1.774, 5.355], [-4.618, 0.887, 5.362], [-3.079, 3.553, 5.331], [-1.544, 0.881, 5.315], [-1.562, 0.87, 7.189], [-3.089, 3.55, 7.212], [-7.684, -4.45, 7.225], [-9.236, -1.777, 7.237], [-6.131, -1.764, 7.258], [-3.076, -1.779, 7.266], [-4.605, -4.446, 7.284], [-4.615, 0.885, 7.278], [-1.539, 2.65, 7.776], [-7.69, -2.669, 7.821], [-0.017, 0.006, 7.815], [-3.068, -0.001, 7.863], [-4.599, 2.674, 7.866], [-4.61, -2.678, 7.883], [-6.157, 0.003, 7.902], [-6.17, -5.346, 7.933], [-1.547, 2.577, 9.623], [-7.597, -2.629, 9.684], [-0.107, 0.033, 9.689], [-4.652, 2.666, 9.794], [-3.076, -0.01, 9.822], [-4.598, -2.652, 9.828], [-6.163, -5.353, 9.871], [-6.104, -0.005, 9.876], [-2.994, 3.586, 10.314], [-4.578, 0.914, 10.378], [-6.131, -1.786, 10.38], [-7.792, -4.412, 10.389], [-9.244, -1.906, 10.421], [-3.055, -1.771, 10.398], [-1.542, 0.926, 10.422], [-4.627, -4.461, 10.455], [-9.308, -3.617, 11.343], [-3.32, 1.94, 12.278], [-4.914, -4.44, 12.489], [-7.531, -6.056, 12.602], [-7.065, -2.004, 12.64], [-3.77, -1.674, 12.774], [-5.678, 0.623, 13.497], [-9.559, -3.422, 13.659], [-2.003, 2.552, 15.143], [-5.939, -1.14, 15.36], [-4.983, -4.101, 15.371], [-1.037, -0.222, 15.496], [-8.425, -2.543, 16.227], [-4.634, 1.503, 16.176], [-3.616, -1.433, 16.348], [-7.43, -5.508, 16.36], [-3.948, -3.187, 18.216], [-7.745, -7.285, 18.198], [-2.105, 3.101, 18.399], [-5.992, -0.81, 18.428], [-6.448, -4.557, 19.109], [-2.622, -0.517, 19.136], [-4.698, 1.863, 19.294], [-8.5, -2.172, 19.319], [-5.004, 0.143, 21.228], [-8.814, -3.951, 21.167], [-7.828, -6.898, 21.309], [-3.959, -2.806, 21.352]]}, "structure_relaxed_in_r2scan": {"lattice_angstrom": [[-3.077, 5.329, 0.0], [-7.692, -7.993, 0.0], [-3.876, 0.129, 37.904]], "species": ["Ge", "Ca", "Ca", "Ge", "Ge", "Ca", "Ca", "Ca", "Ca", "Ge", "Ge", "Ge", "Si", "Si", "Si", "Si", "Si", "Si", "Si", "Si", "C", "C", "C", "C", "C", "C", "C", "C", "Si", "Si", "Si", "Si", "Si", "Si", "Si", "Si", "C", "C", "C", "C", "C", "C", "C", "C", "Si", "Si", "Si", "Si", "Si", "Si", "Si", "Si", "C", "C", "C", "C", "C", "C", "C", "C", "Si", "Si", "Si", "Si", "Si", "Si", "Si", "Si", "C", "C", "C", "C", "C", "C", "C", "C", "Si", "Si", "Si", "Si", "Si", "Si", "Si", "Si", "C", "C", "C", "C", "C", "C", "C", "C", "Si", "Si", "Si", "Si", "Si", "Si", "Si", "Si", "C", "C", "C", "C", "C", "C", "C", "C", "Si", "Si", "Si", "Si", "Si", "Si", "Si", "Si", "C", "C", "C", "C", "C", "C", "C", "C", "Si", "Si", "Si", "Si", "Si", "Si", "Si", "Si", "C", "C", "C", "C", "C", "C", "C", "C", "Si", "Si", "Si", "Si", "Si", "Si", "Si", "Si", "C", "C", "C", "C", "C", "C", "C", "C", "Si", "Ca", "Ge", "Ca", "Ca", "Ca", "Ge", "Ge", "Ge", "Ge", "Ca", "Ca", "Ca", "Ca", "Ge", "Ge", "Ge", "Ge", "Ca", "Ca", "Ca", "Ca", "Ge", "Ge", "Ge", "Ge", "Ca", "Ca"], "cartesian_positions_angstrom": [[-9.588, -2.973, -15.766], [-3.65, -1.388, -15.778], [-7.474, -5.387, -15.74], [-5.736, 0.996, -15.703], [-6.025, -0.82, -13.969], [-1.115, 0.082, -13.395], [-4.798, -3.999, -13.072], [-8.376, -2.296, -13.045], [-4.646, 1.807, -12.912], [-7.333, -5.372, -12.66], [-3.812, -1.1, -12.83], [-2.143, 3.156, -12.485], [-7.703, -0.882, -10.512], [-6.239, -3.595, -10.357], [-7.666, -6.213, -10.372], [-4.547, -0.92, -10.473], [-1.535, -0.954, -10.455], [-6.198, 1.794, -10.458], [-2.992, 1.845, -10.355], [-9.307, -3.642, -10.284], [-4.592, 0.895, -9.885], [-4.658, -4.453, -9.826], [-9.221, -1.817, -9.802], [-6.144, -1.776, -9.864], [-1.507, 0.868, -9.786], [-7.735, -4.457, -9.676], [-3.076, -1.791, -9.732], [-3.122, 3.55, -9.612], [-6.15, -1.78, -7.925], [-4.603, 0.896, -7.929], [-4.63, -4.443, -7.907], [-9.227, -1.795, -7.88], [-1.529, 0.878, -7.874], [-7.709, -4.447, -7.813], [-3.077, -1.784, -7.875], [-3.098, 3.551, -7.785], [-6.149, 0.002, -7.312], [-6.151, -5.342, -7.26], [-7.683, -2.657, -7.253], [-3.077, 0.001, -7.266], [-4.624, -2.671, -7.27], [-7.688, -7.986, -7.219], [-1.546, 2.65, -7.212], [-4.632, 2.646, -7.23], [-7.688, -2.659, -5.352], [-6.151, -0.001, -5.379], [-4.625, 2.652, -5.344], [-6.149, -5.335, -5.354], [-4.621, -2.668, -5.367], [-3.079, 0.0, -5.361], [-9.232, -5.337, -5.332], [-0.0, 0.005, -5.335], [-9.227, -1.778, -4.717], [-4.612, -4.444, -4.735], [-3.084, -1.778, -4.728], [-7.688, -4.441, -4.724], [-6.153, -1.773, -4.731], [-4.619, 0.879, -4.726], [-3.083, 3.55, -4.718], [-1.543, 0.883, -4.712], [-9.23, -1.776, -2.831], [-4.615, -4.441, -2.831], [-3.077, -1.776, -2.831], [-7.692, -4.441, -2.831], [-6.153, -1.776, -2.831], [-4.615, 0.888, -2.831], [-3.077, 3.553, -2.831], [-1.538, 0.888, -2.831], [-7.692, -6.217, -2.204], [-6.153, -3.553, -2.204], [-4.615, -0.888, -2.204], [-9.23, -3.553, -2.204], [-7.692, -0.888, -2.204], [-6.153, 1.776, -2.204], [-1.538, -0.888, -2.204], [-3.077, 1.776, -2.204], [-7.692, -6.217, -0.317], [-6.153, -3.553, -0.317], [-4.615, -0.888, -0.317], [-9.23, -3.553, -0.317], [-7.692, -0.888, -0.317], [-6.153, 1.776, -0.317], [-1.538, -0.888, -0.317], [-3.077, 1.776, -0.317], [-7.692, -2.664, 0.307], [-6.153, 0.0, 0.307], [-4.615, 2.664, 0.307], [-6.153, -5.329, 0.307], [-4.615, -2.664, 0.307], [-3.077, 0.0, 0.307], [-9.23, -5.329, 0.307], [0.0, 0.0, 0.307], [-7.692, -2.664, 2.2], [-6.153, 0.0, 2.2], [-4.615, 2.664, 2.2], [-6.153, -5.329, 2.2], [-4.615, -2.664, 2.2], [-3.077, 0.0, 2.2], [-9.23, -5.329, 2.2], [0.0, 0.0, 2.2], [-7.692, -6.217, 2.831], [-6.153, -3.553, 2.831], [-4.615, -0.888, 2.831], [-9.23, -3.553, 2.831], [-7.692, -0.888, 2.831], [-6.153, 1.776, 2.831], [-1.538, -0.888, 2.831], [-3.077, 1.776, 2.831], [-7.684, -6.219, 4.717], [-6.137, -3.551, 4.727], [-4.604, -0.889, 4.727], [-9.221, -3.553, 4.724], [-7.679, -0.887, 4.728], [-6.148, 1.771, 4.734], [-1.538, -0.896, 4.712], [-3.078, 1.772, 4.716], [-9.219, -1.772, 5.353], [-4.611, -4.449, 5.371], [-3.067, -1.781, 5.353], [-7.672, -4.442, 5.345], [-6.139, -1.773, 5.353], [-4.609, 0.885, 5.357], [-3.07, 3.553, 5.33], [-1.533, 0.883, 5.315], [-1.544, 0.871, 7.187], [-3.073, 3.547, 7.212], [-7.666, -4.446, 7.232], [-9.218, -1.774, 7.244], [-6.119, -1.763, 7.252], [-3.057, -1.781, 7.257], [-4.593, -4.448, 7.282], [-4.598, 0.88, 7.267], [-1.52, 2.653, 7.777], [-7.668, -2.663, 7.841], [0.003, 0.006, 7.82], [-3.049, -0.002, 7.857], [-4.579, 2.664, 7.863], [-4.596, -2.675, 7.874], [-6.138, 0.002, 7.91], [-6.154, -5.345, 7.941], [-1.535, 2.575, 9.618], [-7.571, -2.632, 9.702], [-0.09, 0.029, 9.684], [-4.633, 2.643, 9.772], [-3.044, -0.016, 9.797], [-4.575, -2.661, 9.792], [-6.149, -5.346, 9.874], [-6.092, -0.007, 9.869], [-2.986, 3.576, 10.311], [-4.555, 0.883, 10.405], [-6.095, -1.786, 10.43], [-7.781, -4.413, 10.41], [-9.218, -1.906, 10.454], [-3.026, -1.789, 10.366], [-1.522, 0.923, 10.424], [-4.616, -4.456, 10.447], [-9.316, -3.633, 11.343], [-3.411, 2.036, 12.277], [-4.94, -4.396, 12.47], [-7.612, -6.096, 12.533], [-7.204, -1.995, 12.636], [-4.024, -1.421, 12.484], [-5.778, 0.759, 13.569], [-9.637, -3.455, 13.671], [-2.065, 2.57, 15.18], [-5.974, -1.082, 15.318], [-5.094, -4.047, 15.335], [-1.096, -0.217, 15.487], [-8.488, -2.524, 16.214], [-4.665, 1.514, 16.207], [-3.678, -1.45, 16.352], [-7.468, -5.501, 16.354], [-3.978, -3.183, 18.207], [-7.77, -7.259, 18.219], [-2.142, 3.116, 18.381], [-6.034, -0.807, 18.452], [-6.479, -4.542, 19.081], [-2.642, -0.518, 19.144], [-4.728, 1.853, 19.293], [-8.54, -2.164, 19.318], [-5.034, 0.145, 21.228], [-8.84, -3.91, 21.156], [-7.892, -6.885, 21.29], [-3.964, -2.802, 21.365]]}}], "notes_on_the_results": {"notes": ["at hole barriers under 0.48 eV the Fermi level is inside r²SCAN's own valence band, whose holes may hold the barrier up", "the search could add or remove atoms at the chemical potentials given, as if from a reservoir, and the interface energy includes what that gained; had the two crystals been their only source, with pure elements left over, the same cells would give 2.21 J/m², or less if those elements reacted in turn"]}, "run_times": ["structure search with the learned potential PET-MAD, 2 runs (184 to 191 atoms): 854 to 925 s each on 16 vCPUs (AMD EPYC).", "r²SCAN relaxation in our DFT code, 2 runs (184 to 191 atoms): 181 to 718 s each on 16 vCPUs (AMD EPYC, Intel Xeon).", "r²SCAN single point in our DFT code (191 atoms): 974 s on 16 vCPUs (AMD EPYC).", "r²SCAN single point in our DFT code (184 atoms): 172 s on 16 vCPUs (AMD EPYC)."]}